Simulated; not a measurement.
{"property": "hyperfine couplings of a paramagnetic defect, as ESR and ENDOR would see them", "host": "wurtzite GaN", "formula": "GaN", "defect": "Mn on a site of Ga next to S on a site of N", "symbol": "Mn_Ga–S_N", "charge": 1, "spin_S": "2", "method": "Every coupling is calculated by DFT, and not measured, in the plane-wave PAW program VASP 6.6.1 (a patched build), with the tensors as in Szász, Hornos, Marsman and Gali (Phys. Rev. B 88, 075202). Each is under its method's name: the screened hybrid HSE06; DD-PBE0, an unscreened hybrid with a share of 1/ε∞ = 0.184 of exact exchange (with ε∞ from r²SCAN in our DFT code); the meta-GGA r²SCAN; or the GGA PBEsol. With less exact exchange a trapped carrier tends to spread further. The cell has 156 sites, on r²SCAN's lattice from our DFT code, with the Γ point alone, a cutoff of 405 eV and the PAW files Ga_d_GW, Mn_pv, N and S_GW. The starting structure and the spin came from an earlier search over sites, shapes and spins, in r²SCAN and HSE06 in our DFT code. HSE06 relaxed it at that spin, aiming at forces under 0.05 eV/Å. Each method was then made self-consistent at that one structure and spin, from HSE06's orbitals. To show the one k-point's error, which is probably smaller in the hybrids, PBEsol was also run on a 2×2×2 Monkhorst–Pack mesh. The contact term includes VASP's perturbative term for the core's polarisation at Mn and N, which VASP finds with a GGA's potential in every method. It leaves out the frozen core's polarisation at Ga and S. No zero-field splitting is given, since this method can't give one for spins on heavier atoms or on separate anions. The calculation is scalar-relativistic, with no spin–orbit coupling, and so has no g shift and no orbital term. It has no vibrations either. Nuclear spins, moments and abundances are from EasySpin's table, after Stone (IAEA INDC(NDS)-0658 and 0650).", "lab_check": "For transition-metal guests' own nuclei, the method missed its check against 28 measured couplings: HSE06's median error in a coupling's size was 39%, with 8 within 30%. DD-PBE0's was 39%, r²SCAN's 51% and PBEsol's 48%. Even the 16 d³ and d⁵ ions of V to Fe, which have little orbital moment, were all too small in size in HSE06, by 30 to 57%. The 5 d⁷ and d⁸ ions of Co, Ni and Cu, whose orbital term is left out, were all too large, by 15 to 216%. For nuclei other than transition-metal guests' own, the method passed its check against 73 measured couplings of 45 centres: HSE06's median error in a coupling's size was 7%, with 65 within 30%. DD-PBE0's was 7%, r²SCAN's 10% and PBEsol's 19%. HSE06's median error in 16 measured quadrupole couplings' sizes was 8%, and 58 of 71 centres had the point group of their source's model. Signs weren't checked, and many of the measured values were read from abstracts or from others' tables. Another 8 measured centres have no finished calculation.", "known_error": "In tests in HSE06 on a few centres, the largest coupling of the atom with the most spin changed by up to 7% in a cell twice as large (5 centres, in SiC, AlN, Si₃N₄ and HfO₂), by up to 3% with a higher cutoff and finer grids (9 centres), and by under 1% when relaxed further (10). In the first two of those tests, weaker couplings changed by up to 11% and 6%. All of those were at the Γ point. For five more centres in smaller cells of InGaZnO₄, In₂O₃ and ZnO, three of them at a mean-value point, the higher cutoff and finer grids changed none by over 4%. In narrower gaps the spin reaches further, and the errors are larger: for Se⁺ in Si, in PBEsol, 512 sites on a mesh changed the nearest Si's coupling by about 20%, and a weaker one by over a factor of two. Each PAW file was tested on a few small radicals or free ions, against all-electron X2C in PySCF in the same functional, with the coupling's operator by our own code. Each isotope below has VASP's error in a for the worst test with s-like spin, and for the worst with pure p or d spin, whose a comes from polarisation alone, where there was such a test. Those errors are percentages of the all-electron HSE06 value, and a positive one lies on the side away from zero. With p or d spin, much of r²SCAN's and PBEsol's difference from HSE06 in a is this error in the core's treatment, so b and the atoms' spins compare the functionals more fairly. The field gradients weren't tested in that way. Quadrupole couplings of B, Zn, Ga, Ge and In may be somewhat off. Searching 61 defects again, with three times the random moves, found a lower state at 7 of their 183 stable charges (4%).", "definitions": "Couplings are for H = S·A·I, with the state's whole spin S, and include the sign of the isotope's magnetic moment. The isotropic part a is the contact term. The axial part b is half of the dipolar principal value of largest size, so an axial tensor has a + 2b along its axis and a − b across it. At g = 2, 28.0 MHz splits a line by 1 mT. Vzz is the electric field gradient's principal value of largest size, and η is |Vxx − Vyy|/|Vzz|. In the methods other than HSE06, b and Vzz are from the principal values whose axes lie nearest to HSE06's. An atom's spin is the net spin, in electrons, of all the space that is nearer to it than to any other atom, so a vacancy's is shared among its neighbours. The parts by angular momentum are those within its PAW sphere, which misses much of a diffuse orbital and can take in some of a neighbour's. Places are in Å from the defect's middle. They and the axes are in the Cartesian frame of the primitive cell below. A small v is a vacancy.", "notes": ["Spin lies in the d shell of Mn. Except in high-spin d⁵ and octahedral d³, the missing orbital term can change its couplings by up to a factor of three, or even their sign."], "structure_in_HSE06": {"in_words": "One Mn lies 0.47 Å from a 4-fold site of Ga, with 3 N at 1.90 to 1.97 Å and 1 S at 2.34 Å. One S lies on a 4-fold site of N, with 3 Ga at 2.24 to 2.26 Å and 1 Mn at 2.34 Å. Those two atoms are 2.34 Å apart.", "atoms_as_element_x_y_z_spin": ["Mn 0.04 0.02 -1.17 3.77", "S -0.04 -0.02 1.17 0.07", "N 1.58 -1.05 -1.41 0.01", "N -0.12 1.90 -1.41 0.01", "N -1.65 -0.95 -1.41 0.00", "Ga -0.06 2.07 1.98 0.01", "Ga 1.76 -1.09 1.98 0.01", "Ga -1.87 -1.08 1.97 0.00"]}, "spin_on_all_atoms_by_element": {"HSE06": {"Ga": 0.09, "Mn": 3.77, "N": 0.07, "S": 0.07}, "DD-PBE0": {"Ga": 0.11, "Mn": 3.71, "N": 0.12, "S": 0.07}, "r²SCAN": {"Ga": 0.11, "Mn": 3.66, "N": 0.14, "S": 0.08}, "PBEsol": {"Ga": 0.15, "Mn": 3.48, "N": 0.28, "S": 0.09}, "PBEsol on the mesh": {"Ga": 0.15, "Mn": 3.48, "N": 0.28, "S": 0.09}}, "isotopes": {"⁵⁵Mn": {"I": "5/2", "γ/2π_MHz/T": 10.529, "Q_barn": 0.33, "natural_abundance_percent": 100.0, "tests_on_radicals": {"with pure d spin": {"all_electron_a_in_HSE06_MHz": -291, "VASP's_error_percent": {"HSE06": -9, "r²SCAN": 13, "PBEsol": 0}}}}, "³³S": {"I": "3/2", "γ/2π_MHz/T": 3.272, "Q_barn": -0.0678, "natural_abundance_percent": 0.76, "tests_on_radicals": {"with s-like spin": {"all_electron_a_in_HSE06_MHz": 230, "VASP's_error_percent": {"HSE06": 1, "r²SCAN": -3, "PBEsol": 3}}, "with pure p spin": {"all_electron_a_in_HSE06_MHz": 34.3, "VASP's_error_percent": {"HSE06": -1, "r²SCAN": -18, "PBEsol": 18}}, "VASP's_error_in_b_in_HSE06_percent": 0}}, "⁶⁹Ga": {"I": "3/2", "γ/2π_MHz/T": 10.248, "Q_barn": 0.171, "natural_abundance_percent": 60.108, "tests_on_radicals": {"with s-like spin": {"all_electron_a_in_HSE06_MHz": 1783, "VASP's_error_percent": {"HSE06": -1, "r²SCAN": -3, "PBEsol": 0}}, "with pure p spin": {"all_electron_a_in_HSE06_MHz": -310, "VASP's_error_percent": {"HSE06": 22, "r²SCAN": 31, "PBEsol": 5}}, "VASP's_error_in_b_in_HSE06_percent": -2}}, "¹⁴N": {"I": "1", "γ/2π_MHz/T": 3.078, "Q_barn": 0.02044, "natural_abundance_percent": 99.632, "tests_on_radicals": {"with s-like spin": {"all_electron_a_in_HSE06_MHz": 127, "VASP's_error_percent": {"HSE06": 2, "r²SCAN": 13, "PBEsol": 5}}, "with pure p spin": {"all_electron_a_in_HSE06_MHz": 26.2, "VASP's_error_percent": {"HSE06": 6, "r²SCAN": 67, "PBEsol": 22}}, "VASP's_error_in_b_in_HSE06_percent": 3}}}, "about_the_shells": "No symmetry was imposed on the runs. The approximate point group has those of the crystal's operations that keep the nearby atoms within 0.07 Å (0.2 Å in a flexible network, if its bonds match), and the main spins and their couplings within 15%, in HSE06 or on a mesh if one was run. Spins and tensors are averaged over it, since the supercell and its k-point often have less symmetry than the defect. Where they split like nuclei by more than that, the group found is too low. A shell is the nuclei of one element that lie about as far from the defect's middle and whose principal values match within about 5% of the largest, by symmetry or by chance. Its values are their mean, and its place, neighbours and axis are those of one of them. Only the defect's own atoms, those with the most spin and the most strongly coupled are given, and none that lies nearly as close to the defect's image in the next cell. The values are for one frozen structure, whose spin can be gathered on fewer atoms than ESR finds. A real centre that hops or tunnels between like distortions shows their average, and one on another of the host's sites may differ.", "approximate_point_group": "Cs", "shells": [{"nucleus": "⁵⁵Mn", "count": 1, "role": "the defect's own and the one with the most spin in HSE06", "place_Å": "0.04 0.02 -1.17", "neighbours": "3 N at 1.90 to 1.97 Å and 1 S at 2.34 Å", "spin_on_each_atom": {"HSE06": 3.771, "DD-PBE0": 3.707, "r²SCAN": 3.664, "PBEsol": 3.48, "PBEsol on the mesh": 3.479}, "spin_in_its_sphere_in_HSE06": {"s": 0.034, "p": 0.048, "d": 3.6}, "isotropic_a_MHz": {"HSE06": -56.7, "DD-PBE0": -51.7, "r²SCAN": -22.5, "PBEsol": -32.3, "PBEsol on the mesh": -34.9}, "core's_part_of_a_in_HSE06_MHz": -231, "axial_b_MHz": {"HSE06": 19.7, "DD-PBE0": 19.7, "r²SCAN": 18.5, "PBEsol": 19.1, "PBEsol on the mesh": 19.0}, "principal_values_in_HSE06_MHz": [-90.5, -62.2, -17.3], "axis_of_b_in_HSE06": "-0.08 -0.04 1.00", "quadrupole_coupling_eQVzz/h_MHz": {"HSE06": -31.2, "DD-PBE0": -32.4, "r²SCAN": -35.8, "PBEsol": -36.4, "PBEsol on the mesh": -35.8}, "η_in_HSE06": 0.34}, {"nucleus": "³³S", "count": 1, "role": "the defect's own", "place_Å": "-0.04 -0.02 1.17", "from_the_nearest_atom_with_the_most_spin_Å": 2.34, "neighbours": "3 Ga at 2.24 to 2.26 Å and 1 Mn at 2.34 Å", "spin_on_each_atom": {"HSE06": 0.066, "DD-PBE0": 0.072, "r²SCAN": 0.082, "PBEsol": 0.093, "PBEsol on the mesh": 0.093}, "spin_in_its_sphere_in_HSE06": {"s": 0.009, "p": 0.022, "d": 0.007}, "isotropic_a_MHz": {"HSE06": 12.0, "DD-PBE0": 12.2, "r²SCAN": 13.5, "PBEsol": 13.1, "PBEsol on the mesh": 12.7}, "axial_b_MHz": {"HSE06": 1.16, "DD-PBE0": 1.22, "r²SCAN": 1.3, "PBEsol": 1.34, "PBEsol on the mesh": 1.33}, "principal_values_in_HSE06_MHz": [14.3, 11.0, 10.6], "axis_of_b_in_HSE06": "0.11 0.06 0.99", "quadrupole_coupling_eQVzz/h_MHz": {"HSE06": 4.29, "DD-PBE0": 4.16, "r²SCAN": 4.09, "PBEsol": 3.72, "PBEsol on the mesh": 3.69}, "η_in_HSE06": 0.16}, {"nucleus": "⁶⁹Ga", "count": 2, "place_Å": "-1.64 -2.78 -0.72", "from_the_nearest_atom_with_the_most_spin_Å": 3.29, "neighbours": "4 N at 1.94 to 1.96 Å", "spin_on_each_atom": {"HSE06": 0.008, "DD-PBE0": 0.009, "r²SCAN": 0.01, "PBEsol": 0.011, "PBEsol on the mesh": 0.012}, "spin_in_its_sphere_in_HSE06": {"s": 0.004, "p": 0.005}, "isotropic_a_MHz": {"HSE06": 17.5, "DD-PBE0": 18.5, "r²SCAN": 21.5, "PBEsol": 23.0, "PBEsol on the mesh": 24.5}, "axial_b_MHz": {"HSE06": 0.98, "DD-PBE0": 1.02, "r²SCAN": 1.04, "PBEsol": 1.17, "PBEsol on the mesh": 1.15}, "principal_values_in_HSE06_MHz": [19.5, 16.7, 16.4], "axis_of_b_in_HSE06": "0.19 0.92 -0.33", "quadrupole_coupling_eQVzz/h_MHz": {"HSE06": 4.3, "DD-PBE0": 4.22, "r²SCAN": 4.15, "PBEsol": 3.91, "PBEsol on the mesh": 3.97}, "η_in_HSE06": 0.93}, {"nucleus": "⁶⁹Ga", "count": 2, "place_Å": "1.55 -2.85 -0.70", "from_the_nearest_atom_with_the_most_spin_Å": 3.28, "neighbours": "4 N at 1.93 to 1.96 Å", "spin_on_each_atom": {"HSE06": 0.011, "DD-PBE0": 0.011, "r²SCAN": 0.012, "PBEsol": 0.014, "PBEsol on the mesh": 0.014}, "spin_in_its_sphere_in_HSE06": {"s": 0.004, "p": 0.006, "d": 0.002}, "isotropic_a_MHz": {"HSE06": 17.1, "DD-PBE0": 18.0, "r²SCAN": 20.4, "PBEsol": 21.4, "PBEsol on the mesh": 22.5}, "axial_b_MHz": {"HSE06": 1.11, "DD-PBE0": 1.15, "r²SCAN": 1.18, "PBEsol": 1.25, "PBEsol on the mesh": 1.24}, "principal_values_in_HSE06_MHz": [19.3, 16.3, 15.7], "axis_of_b_in_HSE06": "0.04 0.93 -0.38", "quadrupole_coupling_eQVzz/h_MHz": {"HSE06": -5.92, "DD-PBE0": -5.92, "r²SCAN": -5.82, "PBEsol": -5.9, "PBEsol on the mesh": -5.93}, "η_in_HSE06": 0.27}, {"nucleus": "⁶⁹Ga", "count": 1, "place_Å": "-1.67 -0.97 -3.36", "from_the_nearest_atom_with_the_most_spin_Å": 2.95, "neighbours": "4 N at 1.93 to 1.96 Å", "spin_on_each_atom": {"HSE06": 0.006, "DD-PBE0": 0.007, "r²SCAN": 0.007, "PBEsol": 0.011, "PBEsol on the mesh": 0.011}, "spin_in_its_sphere_in_HSE06": {"s": 0.003, "p": 0.002, "d": 0.002}, "isotropic_a_MHz": {"HSE06": 13.4, "DD-PBE0": 14.3, "r²SCAN": 15.6, "PBEsol": 17.2, "PBEsol on the mesh": 17.5}, "axial_b_MHz": {"HSE06": 0.93, "DD-PBE0": 0.96, "r²SCAN": 0.97, "PBEsol": 1.12, "PBEsol on the mesh": 1.12}, "principal_values_in_HSE06_MHz": [15.3, 12.8, 12.2], "axis_of_b_in_HSE06": "0.23 0.14 0.96", "quadrupole_coupling_eQVzz/h_MHz": {"HSE06": -7.33, "DD-PBE0": -7.27, "r²SCAN": -7.12, "PBEsol": -7.0, "PBEsol on the mesh": -7.05}, "η_in_HSE06": 0.83}, {"nucleus": "⁶⁹Ga", "count": 2, "place_Å": "1.57 -1.00 -3.37", "from_the_nearest_atom_with_the_most_spin_Å": 2.87, "neighbours": "4 N at 1.92 to 1.97 Å", "spin_on_each_atom": {"HSE06": 0.007, "DD-PBE0": 0.008, "r²SCAN": 0.008, "PBEsol": 0.011, "PBEsol on the mesh": 0.011}, "spin_in_its_sphere_in_HSE06": {"s": 0.002, "p": 0.002, "d": 0.002}, "isotropic_a_MHz": {"HSE06": 12.1, "DD-PBE0": 12.8, "r²SCAN": 14.0, "PBEsol": 15.5, "PBEsol on the mesh": 16.0}, "axial_b_MHz": {"HSE06": 1.03, "DD-PBE0": 1.07, "r²SCAN": 1.07, "PBEsol": 1.26, "PBEsol on the mesh": 1.27}, "principal_values_in_HSE06_MHz": [14.2, 11.5, 10.7], "axis_of_b_in_HSE06": "-0.18 0.12 0.98", "quadrupole_coupling_eQVzz/h_MHz": {"HSE06": -11.9, "DD-PBE0": -11.9, "r²SCAN": -11.6, "PBEsol": -11.6, "PBEsol on the mesh": -11.6}, "η_in_HSE06": 0.82}, {"nucleus": "⁶⁹Ga", "count": 2, "place_Å": "3.13 -0.05 -0.70", "from_the_nearest_atom_with_the_most_spin_Å": 3.13, "neighbours": "4 N at 1.94 to 1.98 Å", "spin_on_each_atom": {"HSE06": 0.003, "DD-PBE0": 0.004, "r²SCAN": 0.005, "PBEsol": 0.006, "PBEsol on the mesh": 0.006}, "spin_in_its_sphere_in_HSE06": {"s": 0.002, "p": 0.001, "d": -0.001}, "isotropic_a_MHz": {"HSE06": 10.7, "DD-PBE0": 11.2, "r²SCAN": 13.5, "PBEsol": 14.0, "PBEsol on the mesh": 13.3}, "axial_b_MHz": {"HSE06": 0.62, "DD-PBE0": 0.64, "r²SCAN": 0.62, "PBEsol": 0.7, "PBEsol on the mesh": 0.7}, "principal_values_in_HSE06_MHz": [12.0, 10.4, 9.79], "axis_of_b_in_HSE06": "1.00 -0.01 -0.02", "quadrupole_coupling_eQVzz/h_MHz": {"HSE06": 8.13, "DD-PBE0": 8.16, "r²SCAN": 8.01, "PBEsol": 8.22, "PBEsol on the mesh": 8.12}, "η_in_HSE06": 0.92}, {"nucleus": "¹⁴N", "count": 1, "place_Å": "-0.05 -0.03 -3.92", "from_the_nearest_atom_with_the_most_spin_Å": 2.75, "neighbours": "4 Ga at 1.96 to 1.98 Å", "spin_on_each_atom": {"HSE06": 0.024, "DD-PBE0": 0.025, "r²SCAN": 0.026, "PBEsol": 0.03, "PBEsol on the mesh": 0.03}, "spin_in_its_sphere_in_HSE06": {"s": 0.004, "p": 0.013}, "isotropic_a_MHz": {"HSE06": 3.16, "DD-PBE0": 3.36, "r²SCAN": 4.04, "PBEsol": 4.4, "PBEsol on the mesh": 4.07}, "core's_part_of_a_in_HSE06_MHz": -0.18, "axial_b_MHz": {"HSE06": 0.51, "DD-PBE0": 0.51, "r²SCAN": 0.53, "PBEsol": 0.5, "PBEsol on the mesh": 0.5}, "principal_values_in_HSE06_MHz": [4.18, 2.76, 2.54], "axis_of_b_in_HSE06": "-0.05 -0.03 1.00", "quadrupole_coupling_eQVzz/h_MHz": {"HSE06": 0.23, "DD-PBE0": 0.22, "r²SCAN": 0.22, "PBEsol": 0.22, "PBEsol on the mesh": 0.22}, "η_in_HSE06": 0.85}], "agreement_between_methods": {"about": "Each is against HSE06. The overlap is 1 − Σ|s − s′|/Σ(|s| + |s′|) over all atoms, and is 1 where their spins are the same. The counts and the mean are over the shells above that have a principal value of 5 MHz or more in HSE06, and the mean is of the changes' sizes, in the principal value whose axis lies nearest to that of HSE06's largest.", "DD-PBE0": {"overlap_of_the_atoms'_spins": 0.98, "shells_with_the_same_sign_of_a": "7 of 7", "same_strongest_shell": true, "mean_change_in_the_largest_principal_value_percent": 5}, "r²SCAN": {"overlap_of_the_atoms'_spins": 0.97, "shells_with_the_same_sign_of_a": "7 of 7", "same_strongest_shell": true, "mean_change_in_the_largest_principal_value_percent": 20}, "PBEsol": {"overlap_of_the_atoms'_spins": 0.93, "shells_with_the_same_sign_of_a": "7 of 7", "same_strongest_shell": true, "mean_change_in_the_largest_principal_value_percent": 25}}, "host_crystal": {"space_group": "P6_3mc", "primitive_cell_Å": ["3.1839 0.0000 0.0000", "-1.5920 2.7574 0.0000", "0.0000 0.0000 5.1846"], "supercell_matrix": [[3, -1, 1], [-2, -3, 2], [1, -2, -2]], "nearest_image_Å": 12.6}, "run_times": ["a rough start in PBEsol or PBEsol+U, an HSE06 relaxation, and the couplings in HSE06 and then in the three other methods, and in PBEsol on a mesh, in VASP (156 atoms): 6,864 s on 32 vCPUs (AMD EPYC)."]}